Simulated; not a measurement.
{"formula": "Ba2AuScO6", "space_group": "Fm-3m", "property": "infrared spectrum", "method": {"name": "r²SCAN, from the harmonic vibrations at Γ and the Born charges", "program": "dft", "known_error": "In our tests of r²SCAN on 200 measured infrared and Raman lines of 41 crystals, half of the frequencies were within 1.6% and nine in ten within 7%, soft ones worst, but no intensity was compared with a measurement."}, "notes": ["By symmetry, the optical modes are A1g + Eg + 2T2g, seen in Raman spectra alone; 4T1u, seen in infrared spectra alone; and T1g + T2u, seen in neither.", "Only a few kinds of bond are examined in naming a mode's motion, so it may also stretch others.", "The lines are at their harmonic, transverse frequencies. Stability away from Γ wasn't calculated. Intensities are areas, averaged over directions and for a mole of the formula as it's written. A relative one has the largest as 100, and is null where symmetry forbids the line. Only the main shares of the kinetic energy are given.", "The values leave out spin–orbit coupling.", "The remaining notes are on the crystal's structure and ground state.", "In our tests on compounds of Rh, Ir, Pd, Pt or Au with oxygen or a halogen, the gap in r²SCAN was typically 30 to 50% narrower than HSE06's, which may itself be too wide."], "structure": {"cell": {"a": 8.189}, "sites": [["Ba", "8c", 0.25, 0.25, 0.25], ["Au", "4a", 0, 0, 0], ["Sc", "4b", 0.5, 0.5, 0.5], ["O", "24e", 0.2449, 0, 0]], "relaxed_in": "r²SCAN", "starting_structure": "a calculated one from the Open Quantum Materials Database"}, "values": {"infrared_active_lines": 4, "strongest_line_cm-1": 562, "its_intensity_km_per_mol": 6123, "total_intensity_km_per_mol": 11843, "highest_polar_longitudinal_frequency_cm-1": 701, "lines": [{"frequency_cm-1": 120, "symmetry": "T1g", "relative_intensity": null, "raman_active": false, "kinetic_energy": "O 100%"}, {"frequency_cm-1": 121, "symmetry": "T2g", "relative_intensity": null, "raman_active": true, "kinetic_energy": "Ba 100%"}, {"frequency_cm-1": 130, "symmetry": "T1u", "relative_intensity": 13, "raman_active": false, "kinetic_energy": "Ba 54%, Au 32%"}, {"frequency_cm-1": 256, "symmetry": "T1u", "relative_intensity": 68, "raman_active": false, "kinetic_energy": "Sc 86%", "motion": "stretches Sc–O"}, {"frequency_cm-1": 277, "symmetry": "T2u", "relative_intensity": null, "raman_active": false, "kinetic_energy": "O 100%"}, {"frequency_cm-1": 321, "symmetry": "T1u", "relative_intensity": 12, "raman_active": false, "kinetic_energy": "O 70%, Au 25%"}, {"frequency_cm-1": 325, "symmetry": "T2g", "relative_intensity": null, "raman_active": true, "kinetic_energy": "O 100%"}, {"frequency_cm-1": 562, "symmetry": "T1u", "relative_intensity": 100, "raman_active": false, "kinetic_energy": "O 91%", "motion": "stretches Au–O and Sc–O"}, {"frequency_cm-1": 624, "symmetry": "Eg", "relative_intensity": null, "raman_active": true, "kinetic_energy": "O 100%", "motion": "stretches Au–O and Sc–O"}, {"frequency_cm-1": 716, "symmetry": "A1g", "relative_intensity": null, "raman_active": true, "kinetic_energy": "O 100%", "motion": "stretches Au–O and Sc–O"}]}, "ground_state": {"method": "r²SCAN", "program": "dft", "energy_above_hull_meV_per_atom": 1, "magnetic_order": "none"}, "notes_on_the_results": {"notes": ["The Born charges, as means over directions and each element's atoms, are 2.73 for Ba, 3.45 for Au, 6.10 for Sc and −2.50 for O. A line's dipole needn't follow from the mean Born charges, since their principal values run from −4.44 to −1.53 for O. A flat surface's strongest phonon polariton, at which the permittivity is −1, lies at 679 cm⁻¹."]}, "run_times": {"this_property": ["r²SCAN DFPT Γ-point phonons, permittivity and Born charges with their ground state (10 atoms, 5×5×5 k-mesh, 7×7×7 k-mesh for the density and further k-points of its own for the field's response): 50 s on 16 vCPUs (Intel Xeon)."]}}